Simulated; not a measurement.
{"material": "amorphous Si₈₄Sr₁₆ oxide", "nominal_atomic_percent": {"O": 64.79, "Si": 29.58, "Sr": 5.63}, "how_its_cells_were_made": "The learned potential PET-MAD-S 1.6 cooled 6 melts of about 100 atoms (starting temperature 4000 to 4400 K) at 88 to 97 K/ps, with its pressure corrected to DFT's, to 45% of their starting temperature, and then to 300 K in a few ps. VASP, in r²SCAN+rVV10 without spin, then relaxed each glass's atoms and volume at 0 K. Springs kept the hot anions from pairing. So fast a quench leaves more disorder than a real glass has, and the composition may really crystallise or unmix.", "cell": "Number 3 of 6. One cell's values scatter about the glass's.", "atoms_in_the_cell": {"O": 64, "Si": 29, "Sr": 6}, "structure": {"method": "A learned potential's quench, last relaxed in r²SCAN+rVV10 by our DFT code.", "cubic_cell_side_angstrom": 11.22, "positions_angstrom": {"O": [[9.55, 1.91, 2.97], [7.89, 3.39, 4.33], [8.23, 6.18, 10.12], [8.28, 3.15, 6.9], [0.11, 3.82, 2.72], [0.55, 8.69, 4.19], [6.28, 7.96, 10.14], [2.64, 0.12, 5.03], [6.69, 3.8, 9.32], [3.37, 5.93, 1.1], [0.76, 2.88, 9.14], [1.62, 6.95, 5.87], [10.34, 4.8, 9.57], [0.83, 7.96, 8.08], [5.82, 0.66, 1.49], [0.2, 1.59, 1.33], [6.05, 5.53, 0.11], [5.83, 3.03, 5.97], [7.7, 7.53, 1.02], [10.68, 10.8, 3.15], [6.18, 7.79, 5.01], [5.13, 11.13, 9.26], [4.22, 4.72, 9.61], [1.69, 5.21, 10.26], [7.3, 1.52, 10.75], [7.78, 6.57, 3.42], [7.27, 2.82, 1.88], [9.64, 9.4, 7.19], [9.5, 6.77, 7.92], [4.88, 10.89, 6.54], [4.19, 2.21, 7.87], [4.88, 0.51, 3.99], [0.71, 9.16, 1.55], [2.47, 7.01, 3.37], [4.76, 8.83, 8.1], [9.28, 0.13, 0.91], [0.75, 1.66, 5.51], [8.69, 7.53, 5.62], [10.84, 9.87, 9.41], [4.14, 9.27, 4.53], [7.12, 5.38, 5.74], [5.63, 6.38, 8.14], [3.27, 2.69, 5.37], [8.37, 10.92, 9.12], [2.74, 10.66, 8.07], [0.85, 5.89, 1.36], [2.04, 3.53, 1.0], [9.59, 5.77, 1.87], [7.38, 0.82, 3.62], [3.22, 8.62, 1.34], [5.19, 3.01, 0.19], [0.89, 5.22, 7.77], [10.43, 0.65, 7.83], [3.04, 6.64, 8.15], [2.36, 10.98, 0.31], [4.02, 4.67, 6.89], [7.35, 8.32, 7.8], [6.23, 9.69, 3.0], [0.05, 6.13, 3.9], [2.04, 2.02, 3.19], [10.6, 7.36, 10.21], [9.65, 8.36, 2.6], [1.71, 8.59, 10.48], [4.94, 7.38, 2.74]], "Si": [[10.18, 0.71, 2.07], [5.97, 7.9, 8.51], [0.7, 4.46, 9.23], [1.61, 6.68, 7.46], [2.06, 5.13, 0.6], [4.24, 5.55, 8.21], [4.3, 3.09, 6.57], [5.61, 4.25, 10.36], [2.03, 9.49, 0.61], [7.42, 6.75, 4.97], [9.72, 10.55, 8.39], [7.29, 3.75, 5.81], [4.32, 10.42, 8.07], [9.66, 6.28, 9.46], [1.2, 7.19, 4.33], [8.01, 2.27, 3.21], [11.04, 5.38, 2.48], [0.41, 8.47, 9.58], [3.46, 7.23, 2.1], [5.38, 8.51, 3.81], [2.15, 1.69, 4.78], [7.02, 6.75, 10.99], [6.07, 0.11, 3.01], [8.71, 7.09, 2.23], [8.79, 8.0, 7.15], [1.12, 2.71, 2.08], [4.16, 10.79, 5.1], [6.4, 2.05, 0.73], [10.99, 9.25, 2.83]], "Sr": [[10.62, 2.89, 6.86], [9.72, 1.71, 10.33], [6.62, 1.66, 8.28], [7.06, 10.32, 11.0], [0.89, 10.5, 6.52], [2.93, 1.34, 9.81]]}}, "density": {"method": "The volume that VASP's r²SCAN+rVV10 gave after the learned potential's quench.", "known_error": "It was 4% from the measured density (root mean square) in 45 oxide glasses and dense films.", "g_per_cm3": 2.78}, "thermal_conductivity": {"method": "Calculated by the harmonic theory of Allen and Feldman, in r²SCAN+rVV10 without spin, by our plane-wave PAW DFT code. That relaxed the cell's atoms again at its volume, to 0.003 eV/Å, and found its force constants by perturbation theory, at 500 eV and Γ. They were interpolated to 4×4×4 wavevectors, with the long-ranged forces of the Born charges. A mode's diffusivity sums its couplings to the others by the heat flux, and we gave that sum's delta function a Gaussian's standard deviation of 1.4 meV, which is four spacings of the lower half of the modes. The modes have Bose–Einstein statistics, and the structure is frozen at every temperature. Anharmonicity, the long free paths of sound waves, any electrons' heat and a film's interfaces are left out.", "known_error": "It usually reads low, and it failed its check on films. For about 55 bulk oxide glasses at room temperature, it gave a median 0.8 of the measured value, and 0.65 to 1.1 for eight in ten. About a quarter of those were measured as diffusivities, which we multiplied by our own heat capacities. For 19 oxide and nitride films the median was 0.8 too, but that range was 0.5 to 1.6, and it predicted the changes between one laboratory's films no better than assuming none. In–Zn and In–Ga–Zn oxides read 0.45 to 0.75, and no oxide of Hf or Zr could be checked. Other temperatures are nearly unchecked, and the cold values can be much lower still, as Si₃N₄'s was at 100 K.", "at_300_k_w_per_m_k": 0.749, "along_x_y_and_z_at_300_k_w_per_m_k": [0.702, 0.736, 0.808], "by_temperature_w_per_m_k": {"100 K": 0.385, "150 K": 0.523, "200 K": 0.621, "250 K": 0.693, "300 K": 0.749, "400 K": 0.827, "500 K": 0.877, "600 K": 0.911}}, "dielectric_response": {"method": "Perturbation theory in r²SCAN+rVV10 by our DFT code, on a shifted 2×2×2 mesh, with the ions' part from the harmonic modes at Γ. One soft mode can dominate that part in a cell.", "known_error": "These weren't themselves checked against measurements. In 356 oxide cells both constants were a median 2% above those of a method in VASP, whose static constant erred by about 25% against measured oxides. That one was 1.6 to 1.8 times too high for five of nine films with much La or Zr, and only 0.4 to 0.6 of the four highest measured constants, those of Nb₂O₅, SrTa₂O₆, LaLuO₃ and a bismuth borate.", "electronic_dielectric_constant": 2.37, "static_dielectric_constant": 5.7, "mean_born_charges_e": {"O": -1.66, "Si": 3.18, "Sr": 2.38}}, "run_times": ["r²SCAN+rVV10 relaxation, perturbation theory with a field and Allen–Feldman sums in our DFT code (99 atoms): 457 s on 16 vCPUs (AMD EPYC)."]}